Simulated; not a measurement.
{"film": "amorphous InGaZnO₄ of low density (4.75 g/cm³)", "defect": "an oxygen vacancy", "series": "Oxygen vacancies in amorphous InGaZnO₄ of low density (4.75 g/cm³), from site to site", "method": "Plane-wave PAW DFT in our DFT code, at the one k-point (¼, ¼, ¼) and at the film's own fixed lattice. r²SCAN found the structures, with the middle of a smooth cutoff at 330 eV in the searches and then at 540 eV. HSE06, DD-PBE0 and HISS are single points at those structures, at 510 eV. DD-PBE0 has 1/ε∞ = 0.337 of exact exchange, by the film's calculated ε∞, and HISS is a double range-separated hybrid. An even number of electrons was relaxed without spin, and then tested for a lower magnetic state in r²SCAN, but in the hybrids only at saddles with a narrow gap. \"HSE06, relaxed\" is no single point, but has each structure converged again in HSE06. At each charge DFT relaxed starting structures about the site, and for a full shell that stayed there a learned potential proposed more. The lowest form at the site was taken, which needn't be the lowest in the cell. Where hops were searched, it then settled, step by step, into any lower minimum that it reaches with its electrons kept, either over less than 0.2 eV or, if that minimum is no hop away, by a way no higher than its lowest hop. Values are for the settled form unless they say otherwise. A vacancy lies at that O site of the perfect film which is left over when all O are matched to those by the least movement, so it can move while trapped electrons stay on some of the same metals. An ionised one often settles at another site, and its main level then includes that move. Annealing, which wasn't done, would let an ionised one find lower sites and the glass close up further about it, and so raise its levels. A formation energy has the Fermi level at the conduction edge, counts O from ½O₂ and H from ½H₂ at rest, and has Kumagai and Oba's correction for a charge's images. A level (q/q′) is the Fermi level at which those charges tie. Levels are counted from the same method's conduction edge in the perfect cell, with its atoms at rest, so a negative one is in the gap and a positive one in the band. That edge is at Γ, from a 2×2×2 mesh. Electrons that spread over more than a quarter of the atoms are the band's, and give no value. Atoms' shares and charges, lengths and harmonic wavenumbers are r²SCAN's. A free energy adds the ideal gas and three modes for each atom that comes or goes, and no other change in the film's vibrations or edges. To see whether the glass itself had relaxed, each full shell's form was undone, with any missing O put back in the best of up to 25 holes. A form one hop away wasn't, and may include such a gain. It's the end of one of the lowest few hops, and others may end lower. In, Ga and Zn count as bonded to O within 2.65, 2.35 and 2.5 Å, and to H within 2.45, 2.2 and 2.25. A bond to O is broken or made if it passes that by 0.15 Å on both sides. Coordinates are in Å from the O, the vacant site, the H or the middle of two H.", "film's_making": "The film is modelled by 8 cubic, periodic and stoichiometric cells of 168 atoms, with no surface and no hydrogen of their own. A learned potential cooled each from a melt, at 10 K/ps from 1,900 to 700 K, in a swollen box that it then released, which left it less dense, with wider voids. r²SCAN relaxed the cells to zero pressure, though a cube keeps a shear stress of about 1 GPa, and aged them: it put a vacancy (neutral, and +2) or a proton at each O, or a hydride beside each metal atom, relaxed, undid that and relaxed again, and kept any form that was over 0.04 eV lower with no O–O or metal–metal bond. A wider search can still find lower ones. A sputtered or ALD film isn't made so, and its structure may differ.", "known_errors": "At 34 sites r²SCAN's search was repeated with twice the effort and another seed. Of their 60 forms, 49 kept their energy within 0.05 eV. Seven came out lower, by up to 0.4 eV (about 30% of r²SCAN's gap), and four higher, by up to 0.75. Forms in five compositions were relaxed again in cells eight times as large, in r²SCAN at the lower cutoff and with no new search. Some bare vacancies then gave their electrons to the band, and fell by 0.4 to 1.5 eV (30% of r²SCAN's gap or more), so the small cell can hold forms that a film wouldn't. They were all three neutral ones whose filled level lay within 0.3 eV of the conduction edge, three of 13 from there to 0.7, and seven of nine at +1 within 0.6, but none of 13 deeper forms. With electrons kept at the defect, 39 levels moved by 0.05 eV (root mean square; 4% of that gap), and 81 formation energies by 0.06, but 20 others, in which more than five atoms move over 0.5 Å, by 0.18 (15%). At the same structures, 16 r²SCAN levels differed in VASP by 0.04 eV, and 40 formation energies by 0.07 (root mean squares; 3 and 5% of the gap). From each method's conduction edge, 29 levels lay on average 0.57 eV higher in r²SCAN than in the RPA with G₀W₀'s edge, and 0.40 higher in HSE06 (19 and 14% of G₀W₀'s gap). DD-PBE0's and HISS's differed from the RPA's by 2 and 5% of it (root mean squares), though their gaps are 17% wider. Where the ionised vacancy barely stays at its site, how far it settles depends on the search. ", "lab_check": "We found no measured thermodynamic level or formation energy of this defect in an amorphous film, so those and their trends with composition are unchecked. In crystalline ZnO, each method makes the vacancy deep, with no stable +1 charge, as is observed. Its filled level's depth there was 32% (1.0 eV) less than its absorption peak's energy in HSE06, which misses our bar of 0.8 eV, and 9 to 11% less in DD-PBE0 and HISS. With no bar set, 53 neutral vacancies' filled levels in amorphous InGaZnO₄ were compared with the mean optical depths of states in two sorts of transistor, which were put down to vacancies only by comparison with DFT. On average HSE06's were 17 and 31% too shallow, DD-PBE0's 36 and 13% too deep, and HISS's within 15%. HSE06's gap of amorphous InGaZnO₄ is 21% under measured ones, and DD-PBE0's and HISS's are 8 to 9% over.", "cell": {"atoms": "In24 Ga24 Zn24 O96", "side_Å": 13.98, "film's_density_g/cm³": 4.75}, "site": "cell 8, site 141 (In2Ga), an O that was chosen at random, apart from its cell's others", "that_O_in_the_perfect_film": {"its_metals_(and_how_many_O_each_has)": "Ga at 1.83 Å (4 O), In at 2.10 Å (5 O), In at 2.21 Å (6 O)", "Bader_charge_e": -1.32, "electron's_potential_energy_over_the_mean_at_O_eV": 0.06, "atoms_within_3.5_Å_xyz": "O 0.00 0.00 0.00; Ga -1.25 0.61 1.18; In -0.64 -0.11 -1.99; In 1.87 -0.98 0.63; O -1.73 -0.90 2.20; O 1.47 -0.10 2.58; O 1.23 0.06 -2.77; O -2.72 1.35 0.40; O -0.70 2.03 2.23; O 3.04 0.44 -0.39; O 0.92 -2.62 1.58; Zn 1.19 1.83 2.40; O -1.41 1.93 -2.34; O -2.69 -0.38 -1.98; O -0.18 -2.18 -2.57; O 2.35 -2.26 -1.00"}, "cell's_gap_eV": {"r²SCAN": 1.48, "HSE06": 2.58, "DD-PBE0": 4.12, "HISS": 3.45, "HSE06, relaxed": 2.63}, "calculated_static_permittivity_in_the_correction": 8.0, "charges": [{"charge": "+2", "starting_structures": "29, of which 1 went to another place or bonding", "film's_change": {"furthest_move": "O by 1.62 Å", "move_over_0.5_Å": "5 O, 1 Zn and 2 In", "bonds_broken": "2 In–O and 2 Zn–O", "bonds_made": "1 In–O, 1 Ga–O and 1 Zn–O"}, "atoms_within_3.5_Å_xyz": "Ga -1.15 0.51 1.19; O 0.67 0.03 1.67; O -1.67 0.54 -0.53; In -0.75 -0.17 -2.42; O 1.25 0.00 -2.31; In 2.33 -1.12 0.88; O -1.85 -0.93 2.13; Zn 0.95 1.92 2.28; O -1.00 2.12 2.07; O 3.17 0.39 -0.29; O -0.17 -2.20 -2.53; In -0.09 -1.61 3.00; O 1.26 -2.67 1.83; O 2.36 -2.41 -0.81; Ga 1.69 -1.84 -2.42", "formation_energy_eV": {"r²SCAN": 4.48, "HSE06": 4.65, "DD-PBE0": 6.02, "HISS": 5.68, "HSE06, relaxed": 4.7}, "of_which_the_images'_correction_in_r²SCAN_eV": 0.59, "a_lower_form_one_hop_away": {"hop": "the vacancy moves", "barrier_in_r²SCAN_eV": 0.78, "formation_energy_eV": {"r²SCAN": 3.12, "HSE06": 3.45, "DD-PBE0": 4.95, "HISS": 4.74, "HSE06, relaxed": 3.52}}}, {"charge": "+1", "starting_structures": "3, of which 1 gave electrons to the conduction band", "trapped_electrons": {"of_the_highest_filled_level": "In with 4 O has 20% (and gains 0.35 e), Ga with 3 O has 20% (and gains 0.37 e)", "closest_of_those_metals": "In–Ga at 3.03 Å, against 3.32 in the perfect film"}, "film's_change": {"furthest_move": "Zn by 2.21 Å", "move_over_0.5_Å": "4 Zn, 8 O and 4 In", "bonds_broken": "2 In–O and 7 Zn–O", "bonds_made": "4 In–O and 7 Zn–O"}, "trapped_electrons'_Kohn–Sham_level_eV": {"r²SCAN": -1.54, "HSE06": -2.25, "DD-PBE0": -3.64, "HISS": -2.91, "HSE06, relaxed": -2.0}, "formation_energy_eV": {"r²SCAN": 4.2, "HSE06": 4.35, "DD-PBE0": 5.19, "HISS": 5.27, "HSE06, relaxed": 4.35}, "of_which_the_images'_correction_in_r²SCAN_eV": 0.09}, {"charge": "0", "starting_structures": "27, of which 9 gave electrons to the conduction band", "trapped_electrons": {"of_the_highest_filled_level": "In with 4 O has 20% (and gains 0.65 e), Ga with 3 O has 17% (and gains 0.54 e)", "closest_of_those_metals": "In–Ga at 2.61 Å, against 3.32 in the perfect film"}, "film's_change": {"furthest_move": "Zn by 2.21 Å", "move_over_0.5_Å": "4 Zn, 8 O and 5 In", "bonds_broken": "2 In–O and 7 Zn–O", "bonds_made": "4 In–O and 7 Zn–O"}, "atoms_within_3.5_Å_xyz": "In -0.63 -0.09 -1.32; Ga -1.43 0.57 1.08; O 1.91 1.81 0.32; O 1.03 0.38 -2.48; O 1.48 -0.12 2.49; Zn 1.10 1.84 2.05; O -1.81 -0.93 2.18; O 0.86 -2.55 1.35; O -0.82 1.93 2.20; In 2.57 -1.29 1.08; O -0.06 -2.06 -2.28; O -3.02 1.28 0.46; O 2.71 -1.59 -1.07; Ga 1.64 -1.36 -2.60; O -1.48 2.17 -2.11; O -2.67 -0.27 -2.05; In -0.03 -1.58 2.99", "trapped_electrons'_Kohn–Sham_level_eV": {"r²SCAN": -1.17, "HSE06": -1.87, "DD-PBE0": -3.21, "HISS": -2.44, "HSE06, relaxed": -1.87}, "formation_energy_eV": {"r²SCAN": 3.22, "HSE06": 3.1, "DD-PBE0": 3.35, "HISS": 3.73, "HSE06, relaxed": 3.1}}], "level_(+2/0)_from_the_conduction_edge_eV": {"r²SCAN": -0.63, "HSE06": -0.77, "DD-PBE0": -1.34, "HISS": -0.97, "HSE06, relaxed": -0.8}, "that_level_with_the_lower_forms_one_hop_away_eV": {"r²SCAN": 0.05, "HSE06": -0.17, "DD-PBE0": -0.8, "HISS": -0.5, "HSE06, relaxed": -0.21}, "stable_charge_at_the_conduction_edge,_before_any_hop": {"r²SCAN": "0", "HSE06": "0", "DD-PBE0": "0", "HISS": "0", "HSE06, relaxed": "0"}, "those_methods_agree_on_it": true, "levels_with_every_charge_at_the_chosen_site_eV": {"(+2/+1)": {"r²SCAN": -0.28, "HSE06": -0.3, "DD-PBE0": -0.84, "HISS": -0.42, "HSE06, relaxed": -0.35}, "(+1/0)": {"r²SCAN": -0.98, "HSE06": -1.24, "DD-PBE0": -1.84, "HISS": -1.53, "HSE06, relaxed": -1.25}}, "correlation_energy_U_there,_the_second_electron's_level_less_the_first's_eV": {"r²SCAN": -0.7, "HSE06": -0.94, "DD-PBE0": -1.0, "HISS": -1.12, "HSE06, relaxed": -0.9}, "notes": ["At charge +1, the program warns of unconfirmed_state in r²SCAN and relaxed HSE06.", "At charge 0, the film doesn't go back once the defect is undone, but in r²SCAN stays 0.29 eV over where it began.", "In r²SCAN, the other charge is the stable one after that hop."], "note_on_the_runs": "A run of rough relaxations has up to four, with the time of all and the steps of the longest.", "run_times": ["rough r²SCAN relaxations of a search, in our DFT code, 33 runs (167 to 168 atoms): 61 to 1,108 s each on 8 vCPUs (AMD EPYC, Intel Xeon).", "relaxations with a learned potential, and not DFT, 2 runs (167 atoms): 6 to 7 s each on one shared H100.", "r²SCAN relaxation and single point, in our DFT code, 5 runs (167 to 168 atoms): 263 to 1,290 s each on 8 vCPUs (AMD EPYC).", "single points in HSE06, DD-PBE0, HISS, with the search for lower states, in our DFT code, 4 runs (167 to 168 atoms): 46 to 215 s each on one H200.", "HSE06 relaxation and single point, in our DFT code, 4 runs (167 to 168 atoms): 23 to 93 s each on one H200.", "rough r²SCAN relaxations of a search, in our DFT code (167 atoms): 363 s on 4 vCPUs (AMD EPYC).", "the molecule O₂ in each method, in our DFT code (2 atoms): 75 s on one H200.", "r²SCAN force constants by finite differences, in our DFT code (168 atoms): 375 s on 8 vCPUs (AMD EPYC).", "single points in r²SCAN, HSE06, DD-PBE0, HISS, with the search for lower states, in our DFT code (168 atoms): 151 s on one H200.", "single points in HSE06, with the search for lower states, in our DFT code (168 atoms): 49 s on one H200."]}